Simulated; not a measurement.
{"formula": "Rb2Hg2CrBr4", "space_group": "I4/mmm", "property": "refractive index and optical absorption", "method": {"name": "r²SCAN+rVV10 by independent particles, moved to HSE06's gap, without excitons, local fields, phonons or spin–orbit coupling", "program": "dft", "known_error": "We have no test on magnets, and in our tests on 54 other crystals with direct gaps over 1.2 eV, it missed the refractive index measured below the gap by 3% on average."}, "notes": ["The onsets share the error of HSE06's gap. In our tests on 44 magnetic insulators of 3d metals, HSE06 missed the measured gap, mostly an edge of absorption, by 0.7 eV on average, and was usually too wide.", "The remaining notes are on the crystal's structure and ground state.", "Without a U, the gap in r²SCAN+rVV10 of a compound with moments on an open d shell can be several times too narrow.", "r²SCAN+rVV10 can choose the wrong magnetic order, or give one to a crystal that really has none."], "caution": "Some of these results are doubtful; see the notes after them.", "values": {"refractive_index_at_long_wavelengths": 2.19, "electronic_permittivity": 4.83, "refractive_index_at_589_nm": 2.79, "refractive_index_at_589_nm_by_polarisation": {"across c": 2.32, "along c": 3.77}, "birefringence_at_long_wavelengths": 0.416, "birefringence_at_589_nm": 1.588, "abbe_number": null, "onset_of_direct_absorption_at_1_per_μm_eV": 2.05, "onset_above_band_gap_eV": 0.17, "onset_of_direct_absorption_at_10_per_μm_eV": 2.15, "direct_absorption_at_589_nm_per_μm": 3.2, "efficiency_of_an_ideal_solar_cell_0.5_μm_thick_by_direct_absorption_percent": 18.6}, "structure": {"cell": {"a": 7.948, "c": 8.81}, "sites": [["Rb", "4d", 0, 0.5, 0.25], ["Hg", "4e", 0, 0, 0.3253], ["Cr", "2a", 0, 0, 0], ["Br", "8h", 0.225, 0.225, 0]], "relaxed_in": "r²SCAN+rVV10", "starting_structure": "a calculated one from the Alexandria database"}, "ground_state": {"method": "r²SCAN+rVV10", "program": "dft", "energy_above_hull_meV_per_atom": 36, "magnetic_order": "antiferromagnetic", "kind_of_order_is_decided_in_this_method": false}, "notes_on_the_results": {"notes": ["Every transition is moved up by 1.23 eV, which makes the least direct gap 2.02 eV, as in HSE06. The band gap in HSE06 is 1.89 eV, and without phonons nothing is absorbed between the two.", "The transition across r²SCAN+rVV10's least direct gap is forbidden or nearly so: its Kane energy 2|p|²/m is under 0.01 eV. The first transition at that point whose mean Kane energy is 1 eV or more lies 0.64 eV higher.", "Some polarisation reaches 1 per μm at 2.03 eV, and at 2.20 eV all of them do, a spread of 0.17 eV. By axis, it is first reached at 2.10 eV across c and 2.03 eV along c.", "Up to 9 eV, the mean ε₂, smoothed by 0.1 eV, has peaks of 2.6 at 2.2 eV, 3.8 at 3.3 eV, 2.7 at 4.4 eV and 4.3 at 6.9 eV.", "Light of 589 nm lies above the direct gap, so the index there is the real part of a complex one, which we haven't tested and which can change fast with the wavelength. The mean index doesn't rise from 656 nm to 486, where it is 2.45 and 2.41, so it has no Abbe number.", "The mean indices, the absorption, its onsets and the efficiency are from n and k averaged over the three principal polarisations, whose permittivities are the eigenvalues of the complex tensor. The electronic permittivity is the mean of those eigenvalues in the static limit, and so needn't be the mean index squared. At 589 nm the three polarisations have indices of 2.26, 2.27 and 3.84, and coefficients 4πk/λ of 0.15, 0.81 and 8.8 per μm. The calculated state has less symmetry than the space group, so the principal polarisations aren't those that the space group singles out, and this spectrum is that of one domain. A figure across c is from ε averaged over that plane. The onsets that are given for single polarisations are for linear ones, which needn't be these. Where the polarisations differ much, a real film or powder can be far from their mean, depending on its grains' size and orientation.", "Sunlight (AM1.5G) offers 17.2 mA/cm² above the band gap of 1.89 eV, of which a film 500 nm thick on a mirror, with no reflection at its front, absorbs 12.8 by direct transitions. With only the radiative loss of a perfect absorber with that gap, a film's efficiency would be 18.6%. That is as uncertain as the absorption near the edge.", "The shift exceeds the gap that it corrects, so the strength of the absorption near the edge is uncertain. Where that absorption is strong, the index is uncertain too, even at long wavelengths. In a magnet one shift for all transitions is crude, and those within an ion's own shell, which colour many such crystals, are missing. Its magnetic order, with its orbitals, has less symmetry than the given structure, and so adds to any difference between polarisations. Domains, or warmth, would average that part out. If p, d or f levels of Hg form a band edge, spin–orbit coupling mixes them, which can brighten a weak or forbidden transition, though not one that parity forbids, and can shrink the spread between polarisations.", "The order of its spins splits polarisations that the given structure makes alike, so the spread of the onsets is unsure, and the birefringence may owe something to that order.", "The remaining notes are on the crystal's structure and ground state.", "The magnetic order is undecided, since the states that were compared may fill their orbitals differently.", "In its magnetic order, a distortion shifts atoms by up to 0.05 Å, which is averaged out in the structure that is given."]}, "run_times": {"this_property": ["HSE06 single point with band energies (36 atoms, 9 k-points, bands at 3 k-points, spin-polarised): 3.5 min on 32 vCPUs (Intel Xeon).", "r²SCAN+rVV10 single point with independent-particle optics (36 atoms, 64 k-points, 16-point k-mesh for the optics, 413 bands, k·p interpolation between the k-points, spin-polarised): 9.5 min on 16 vCPUs (Intel Xeon).", "r²SCAN+rVV10 single point with independent-particle optics (36 atoms, 64 k-points, 1 k-point for the optics, 77 empty bands, spin-polarised): 3.1 min on 16 vCPUs (Intel Xeon).", "Together these used 5.3 vCPU-hours."]}}